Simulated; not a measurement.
{"formula": "PbCl2", "space_group": "Pnma", "property": "barrier to an ion's migration", "of": {"ion": "Pb", "charge": 2, "mechanism": "vacancy", "path": "the easiest"}, "method": {"name": "r²SCAN+rVV10 in a supercell, on paths from nudged elastic bands in the learned potential PET-MAD", "program": "The DFT code, with UPET 0.3.1 and ASE 3.30 for the paths", "known_error": "For doubly charged ions in crystals without moments we have compared only four barriers with measurements, which plain r²SCAN missed by 0.1 to 0.3 eV, three of them too low."}, "notes": ["The barrier is the least energy, above the lowest form of one isolated vacancy, at which the hops that were found join into an endless path. The energy to make the vacancy, its binding to other defects, and zero-point motion are left out.", "The supercell has 48 atoms and repeats every 11.8 Å, with the crystal's lattice held. The vacancy is made by removing Pb²⁺, against a uniform background charge, so no polaron goes with it.", "The potential's own figures come from structures that the learned potential PET-MAD relaxed and DFT didn't. The potential was trained on r²SCAN, and has no notion of charge.", "Within one search, any second potential only recalculates the energies, with no atom moved, and its figures aren't given here.", "The search follows a limited number of forms and hops, and can miss a lower path.", "Fixed settings of the search for hops, unless a run says otherwise: BFGS relaxes the defect's forms to 0.015 eV/Å or for 150 steps, whichever comes first. Each hop is first relaxed halfway along, in up to 5 of the roomiest ways past the atoms in between. Only hops that may bear on a barrier, and a few more, get a band, by one of those ways. Another way gets one only if its middle lies below that band's top, so a lower way can be missed. A band starts with 5 to 9 images between its ends, and has springs of 1 eV/Å² and the improved tangent. FIRE moves it to 0.3 eV/Å or for 25 steps, and then, with its top image climbing and looser limits for the others, to 0.04 eV/Å or for 80 steps. A band that passes a resting place is split there. A top image that hasn't settled is then moved on its own, by BFGS. A hop is given up if its ends relax to other places, if over 0.12 eV/Å is left on its top image, or if an atom jumps over 2.2 Å between images. In a larger cell BFGS relaxes each form and saddle to 0.01 eV/Å or for 110 steps, with a saddle kept from moving along its unstable mode, or along its band if none is found. It counts as lost there if its fastest atom's distance to one of its 4 nearest neighbours changes by over 0.3 Å. Any band still running 120 minutes into the search is stopped, and so is any relaxation at 180 minutes.", "Fixed settings of the denser bands in PET-MAD: up to 12 hops that still have no saddle, and may decide the easiest path or the barrier that was asked for, get such bands from two starts, and keep the lower. Those have 7 to 35 images between their ends, whatever number the run has set, and springs of 5 eV/Å². FIRE moves them whole for up to 250 steps, and only then do their top images climb, by BFGS. They are given up 220 minutes into the search, and in this potential the search's other two limits on time are 180 minutes longer than usual.", "Fixed settings of DFT's correction of a hop: it takes up to 10 quasi-Newton steps, which start from the potential's force constants and move no atom over 0.2 Å. They end once the next is predicted to change the energy by under 0.02 eV, or 0.06 after the last that is allowed, and that change is added. A saddle whose first forces reach 0.15 eV/Å (rms) is also tested by a step off it, if any step is left.", "The values leave out spin–orbit coupling.", "The remaining notes are on the crystal's structure and ground state.", "Without spin–orbit coupling, the gap in r²SCAN+rVV10 of a halide of Tl or Pb is typically about 10% too narrow.", "With spin–orbit coupling a gap in r²SCAN+rVV10 is usually too narrow, so it needn't be nearer the real one than the gap without."], "caution": "Some of these results are doubtful; see the notes after them.", "values": {"barrier_eV": 0.88, "path_crosses_the_crystal": "along b", "hops_calculated_in_DFT": [{"between": "two Pb sites", "length_Å": 4.52, "direction": "along b", "saddle_above_the_lowest_form_eV": 0.88}, {"between": "two Pb sites", "length_Å": 4.69, "direction": "in the ac plane", "saddle_above_the_lowest_form_eV": 1.06}], "neighbours_of_the_moving_ion": {"at_the_limiting_saddle": "5 Cl at 2.73 to 2.95 Å", "nearest_other_atom_there": "Cl at 3.49 Å", "nearest_Cl_there_had_they_not_moved": "2.17 to 3.28 Å", "nearest_Cl_when_it_is_on_its_lattice_site": "7 at 2.86 to 3.06 Å"}, "by_the_learned_potential_alone": {"barrier_without_size_correction_eV": null, "energies_along_the_limiting_hop_without_size_correction_eV": [0.0, 0.17, 0.51, 0.73, 0.69, 0.64, 0.7, 0.74, 0.47, 0.17, 0.0], "limiting_hop_bows_by_Å": 1.0}}, "structure": {"cell": {"a": 7.564, "b": 4.52, "c": 9.05}, "sites": [["Pb", "4c", 0.2382, 0.25, 0.0966], ["Cl", "4c", 0.0207, 0.25, 0.8382], ["Cl", "4c", 0.1422, 0.25, 0.4247]], "relaxed_in": "r²SCAN+rVV10", "starting_structure": "a measured one from the Crystallography Open Database"}, "ground_state": {"method": "r²SCAN+rVV10", "program": "dft", "energy_above_hull_meV_per_atom": 0, "magnetic_order": "none"}, "notes_on_the_results": {"notes": ["The barrier isn't corrected for the strain between the defect and its periodic copies, which is often worth 0.1 eV. The potential's correction, from a cell of 288 atoms (19.8 Å), wasn't applied, since its energies shift there against each other by up to 0.26 eV, which is more than strain would explain, so the cell's size may matter more than usual. With the larger cell's energies, the potential's own barrier would go from 0.74 to 1.00 eV. No elastic band was run there, and its forms and saddles were only relaxed again, so one of them may have turned into another. By a sum over point charges, the charge's interaction with its copies makes the barrier too high by about 0.7 eV divided by the static permittivity, which wasn't calculated.", "In the potential, and before any correction for the cell's size, the limiting hop has a resting place on the way, 0.10 eV below the saddle.", "On the potential's vacancy and saddle, r²SCAN+rVV10 found forces of 0.06 eV/Å (rms). Relaxing them in r²SCAN+rVV10 moved atoms by up to 0.09 Å. That took 1 step for the vacancy and 1 step for the saddle.", "Of 6 candidate hops, the potential has a finished band for 5. With no correction for the cell's size, it has the limiting hop's top at 0.74 eV. The lowest hops that this calculation left to the potential are one of 4.88 Å, with its top at 1.13 eV; one of 4.60 Å, at 1.27 eV; one of 5.06 Å along ⟨011⟩, at 1.45 eV. Those with no finished band include one of 6.52 Å, whose roughly relaxed middle lies at 2.65 eV.", "Joining hops into one network in all three directions takes 1.36 eV, by a calculation that rests partly on structures which only the potential relaxed.", "The potential's own barrier has no value, since the top of a hop that may decide the barrier changes from 0.74 to 1.00 eV between supercells of 48 and 288 atoms. Taken as they stand, its energies give 0.74 eV in this supercell."]}, "run_times": {"this_property": ["The learned potential PET-MAD, relaxations and nudged elastic bands for a vacancy's hops, then single points of the smaller cell in PET-OMat (47 atoms, at least 5 paths, minima and saddles relaxed again with 287 atoms): 3.5 min on 16 vCPUs (AMD EPYC).", "The learned potential PET-MAD, finite-difference Hessian to precondition DFT's steps, 3 runs (47 atoms): 30 to 46 s each on 4 vCPUs (AMD EPYC), summing to 2.0 min.", "r²SCAN+rVV10 single point, 6 runs (47 atoms, 1 k-point, charged cell): 8 to 10 s each on 4 vCPUs (AMD EPYC), summing to 55 s.", "Together these used 68 vCPU-minutes."]}}